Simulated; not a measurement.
{"formula": "LiCrVO4", "space_group": "Imma", "property": "relaxed structure and formation energy", "method": {"name": "r²SCAN+U (U = 1 eV on Cr and 1 eV on V)", "program": "dft", "known_error": "On oxides and halides with a U in our tests, it missed measured formation enthalpies by 0.03 eV per atom and volumes by 1% on average. Its competing phases and elements may have used any of our builds. Put on one zero, their energies agreed within 0.13 meV per atom in nine of ten, but about one magnetic run in fifty ended in another state."}, "notes": ["A learned potential took the relaxation's first steps, and DFT finished it. No distortion of lower symmetry was looked for, except any that an order of spins or orbitals brings, so the crystal may be unstable against one.", "The hull is built from a list of measured and predicted phases of these elements, in the same method. Most of those were relaxed by a learned potential and then loosely by DFT, which in a few left the potential's cell as it was.", "The energies of the metals with a U, and of O₂, F₂ and Cl₂, each have a shift that is fitted to measured formation enthalpies.", "A label such as O1 counts that element's sites, in the structure's order.", "The formation energy is relative to bcc Li, Cr's fitted energy, V's fitted energy and O₂'s fitted energy.", "The relaxed crystal is itself among the listed phases, one from the Materials Project.", "Its gap is called direct or indirect in the zone of the magnetic cell, which is twice as large as the crystal's primitive cell and folds its bands.", "In our tests on oxides, the gap in r²SCAN with a U missed measured ones by 0.5 eV on average, and was about as often too wide as too narrow.", "r²SCAN+U can choose the wrong magnetic order, or give one to a crystal that really has none."], "caution": "Some of these results are doubtful; see the notes after them.", "values": {"formation_energy_eV_per_atom": -2.435, "energy_above_hull_meV_per_atom": 23, "band_gap_eV": 1.03, "gap_is_direct": false, "least_direct_gap_eV": 1.18, "density_g_per_cm3": 4.1, "volume_Å3_per_atom": 10.05, "magnetic_order": "antiferromagnetic", "kind_of_order_is_decided_in_this_method": false, "net_moment_μB_per_formula_unit": 0.0, "dimensions_of_bonding": 3, "is_polar": false, "nearest_neighbours_Å": {"V–O": 1.88, "Li–O": 1.95, "Cr–O": 1.98}, "neighbours": {"Li": "4 O (2 at 1.95 and 2 at 1.98 Å) [LiO₄ tetrahedron]", "Cr": "6 O (2 at 1.98 and 4 at 2.00 Å) [CrO₆ octahedron, angles 82 to 98°]", "V": "6 O (2 at 1.88 and 4 at 1.97 Å) [VO₆ octahedron, angles 83 to 97°]", "O1": "1 Li at 1.95 Å, 2 V at 1.97 Å and 1 Cr at 1.98 Å", "O2": "1 V at 1.88 Å, 1 Li at 1.98 Å and 2 Cr at 2.00 Å"}, "shortest_distances_of_other_pairs_Å": {"Cr–V": 2.91, "V–V": 2.94, "Cr–Cr": 2.94, "Li–V": 3.38, "Li–Cr": 3.39, "Li–Li": 3.58}, "lowest_mixture_of_other_formulas": [{"formula": "CrV2O5", "space_group": "Cc", "share_of_atoms": 0.381, "formation_energy_eV_per_atom": -2.469, "structure_is_from": "OQMD"}, {"formula": "Li3VO4", "space_group": "Pmn2_1", "share_of_atoms": 0.381, "formation_energy_eV_per_atom": -2.5, "structure_is_from": "the Materials Project"}, {"formula": "Cr2O3", "space_group": "R-3c", "share_of_atoms": 0.238, "formation_energy_eV_per_atom": -2.375, "structure_is_from": "the Materials Project"}], "energy_above_that_mixture_meV_per_atom": 23}, "structure": {"cell": {"a": 5.883, "b": 5.889, "c": 8.125}, "sites": [["Li", "4e", 0, 0.25, 0.6248], ["Cr", "4a", 0, 0, 0], ["V", "4c", 0.25, 0.25, 0.25], ["O", "8h", 0, 0.0271, 0.243], ["O", "8i", 0.2277, 0.25, 0.0186]], "relaxed_in": "r²SCAN+U (U = 1 eV on Cr and 1 eV on V)", "before_relaxation": {"source": "a calculated one from the Materials Project", "space_group": "Imma", "cell": {"a": 5.84, "b": 5.908, "c": 8.093}, "sites": [["Li", "4e", 0, 0.25, 0.625], ["Cr", "4a", 0, 0, 0], ["V", "4c", 0.25, 0.25, 0.25], ["O", "8h", 0, 0.0269, 0.2449], ["O", "8i", 0.2269, 0.25, 0.0146]]}}, "notes_on_the_results": {"notes": ["Through its 4 O, Li shares corners with 6 Cr and 6 V. Through its 6 O, Cr shares edges with 2 Cr and 4 V, and corners with 6 Li. Through its 6 O, V shares edges with 4 Cr and 2 V, and corners with 6 Li.", "Another structure of this formula, one from the Materials Project in space group Imma too but with its atoms arranged differently, lies 48 meV per atom above the crystal.", "The magnetic order is undecided, since the lowest states are too close to rank with confidence.", "In rougher runs, whose k-points may differ, another magnetic order lies only 2.8 meV per Cr or V atom above the one that is given, and has a gap in r²SCAN+U that is about 0.4 eV narrower.", "Occupations of the d shells' natural orbitals, out of 1 for each spin, with U = 1 eV on Cr and 1 eV on V: Cr, majority 0.99, 0.97 × 2, 0.32, 0.30 and minority 0.26, 0.24, 0.10, 0.09 × 2; V, majority 0.98, 0.38, 0.31, 0.21, 0.19 and minority 0.33, 0.30, 0.17, 0.16, 0.12.", "The electrons with a U may settle in several states, and this is the lowest that a search found in this cell. The orbitals with a U have less symmetry than the starting structure, and the atoms were free to follow."]}, "run_times": {"relaxation_and_ground_state": ["r²SCAN+U single point, 19 runs: from 4 s (14 atoms, 75 k-points, light settings) to 6.5 min (56 atoms, 32 k-points, spin-polarised, light settings) on 4 vCPUs, summing to 24 min.", "r²SCAN+U single point, 9 runs (spin-polarised): from 10 s (28 atoms, 54 k-points, light settings) to 2.3 min (28 atoms, 192 k-points) on 16 vCPUs (AMD EPYC), summing to 4.3 min.", "r²SCAN+U search for the lowest filling of the orbitals, 2 runs (spin-polarised, light settings): 34 s (14 atoms, 16 k-points) and 1.8 min (28 atoms, 12 k-points) on 4 vCPUs (AMD EPYC).", "r²SCAN+U relaxation, 4 runs (spin-polarised): from 28 s (14 atoms, 5×5×5 k-mesh, 8 steps) to 1.8 min (28 atoms, 32 k-points, 6 steps) on 4 vCPUs, summing to 5.2 min.", "r²SCAN+U single point with band energies, 3 runs (28 atoms, 192 k-points, spin-polarised): from 67 s (bands at 31 k-points) to 1.8 min (bands at 144 k-points) on 16 vCPUs, summing to 4.4 min.", "Together these used 4.4 vCPU-hours."]}}